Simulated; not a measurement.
{"formula": "Ba4Ir", "space_group": "I4_1/amd", "property": "relaxed structure and formation energy", "method": {"name": "r²SCAN", "program": "our DFT code", "known_error": "On alloys and other crystals with few anions or none in our tests, it missed measured formation enthalpies by 0.05 eV per atom and volumes by 1.5% on average. Its competing phases and elements may have used any of our builds. Put on one zero, their energies agreed within 0.13 meV per atom in nine of ten, but about one magnetic run in fifty ended in another state."}, "notes": ["A learned potential took the relaxation's first steps, and DFT finished it. No distortion of lower symmetry was looked for, except any that an order of spins or orbitals brings, so the crystal may be unstable against one.", "The values with spin–orbit coupling rest on a further run, with no atom moved and the spins started along c. All the others leave it out. In our tests on six compounds, our DFT code and VASP differed by 0.01 eV per atom on average in the coupling's effect on the formation energy.", "The hull is built from a list of measured and predicted phases of these elements, in the same method. Most of those were relaxed by a learned potential and then loosely by DFT, which in a few left the potential's cell as it was.", "In our tests the cohesive energies of 22 transition metals missed by 0.4 eV per atom on average, and a compound carries its elements' errors in proportion.", "The states at the Fermi level are averaged over about 0.1 eV.", "The formation energy is relative to bcc Ba and fcc Ir.", "r²SCAN can give a metal moments that are too large, or that the real one lacks, and can choose the wrong order."], "caution": "Some of these results are doubtful; see the notes after them.", "values": {"formation_energy_eV_per_atom": -0.183, "energy_above_hull_meV_per_atom": 28, "cohesive_energy_eV_per_atom": 3.24, "band_gap_eV": 0.0, "states_at_fermi_level_per_eV_per_atom": 0.86, "unenhanced_sommerfeld_coefficient_mJ_per_K2_per_mol_of_atoms": 2.02, "density_g_per_cm3": 5.13, "volume_Å3_per_atom": 48.01, "magnetic_order": "ferromagnetic", "kind_of_order_is_decided_in_this_method": false, "net_moment_μB_per_formula_unit": 0.29, "formation_energy_with_spin_orbit_eV_per_atom": -0.161, "band_gap_with_spin_orbit_eV": 0.0, "states_at_fermi_level_with_spin_orbit_per_eV_per_atom": 0.85, "dimensions_of_bonding": 3, "is_polar": false, "nearest_neighbours_Å": {"Ba–Ir": 2.99}, "neighbours": {"Ba": "2 Ir at 2.99 and 3.70 Å and 1 Ba at 3.83 Å", "Ir": "8 Ba (4 at 2.99 and 4 at 3.70 Å)"}, "lowest_mixture_of_other_formulas": [{"formula": "Ba6Ir", "space_group": "Pnma", "share_of_atoms": 0.824, "formation_energy_eV_per_atom": -0.181, "structure_is_from": "Alexandria"}, {"formula": "Ba8Ir7", "space_group": "P-6m2", "share_of_atoms": 0.176, "formation_energy_eV_per_atom": -0.312, "structure_is_from": "our own calculations"}], "energy_above_that_mixture_meV_per_atom": 22}, "structure": {"origin_choice": 2, "cell": {"a": 9.944, "c": 9.71}, "sites": [["Ba", "16h", 0, 0.0438, 0.1918], ["Ir", "4a", 0, 0.75, 0.125]], "relaxed_in": "r²SCAN", "before_relaxation": {"source": "a calculated one, made by putting other elements into a structure from the Materials Project or the Crystallography Open Database and relaxing it with the learned potential PET-OMat", "space_group": "I4_1/amd", "origin_choice": 2, "cell": {"a": 10.002, "c": 9.768}, "sites": [["Ba", "16h", 0, 0.0491, 0.1902], ["Ir", "4a", 0, 0.75, 0.125]]}}, "notes_on_the_results": {"notes": ["The crystal lies 28 meV per atom above another structure of this formula, one from OQMD in space group Cmmm. That structure has a formation energy of −0.211 eV per atom and 52.9 Å³ per atom, and is listed with 5 atoms in its primitive cell. On its own mesh of k-points, that structure's gap is zero in r²SCAN.", "The magnetic order is undecided, since no order with opposed spins was tried."]}, "run_times": {"relaxation_and_ground_state": ["The learned potential PET-MAD, first guess at the structure, which DFT may not use (10 atoms): 15 s on 4 vCPUs (AMD EPYC).", "Our DFT code, r²SCAN single point, 4 runs (10 atoms): from 12 s (4×4×4 k-mesh, light settings) to 27 s (4×4×4 k-mesh, spin-polarised, light settings) on 4 vCPUs (AMD EPYC), summing to 83 s.", "Our DFT code, r²SCAN relaxation, 4 runs (10 atoms): from 10 s (192 k-points, 2 steps) to 36 s (5×5×5 k-mesh, spin-polarised, 5 steps) on 16 vCPUs (AMD EPYC), summing to 87 s.", "Our DFT code, r²SCAN single point with band energies (10 atoms, 192 k-points, bands at 59 k-points, spin-polarised): 38 s on 16 vCPUs (AMD EPYC).", "Our DFT code, r²SCAN single point with density of states (10 atoms, 45 k-points, 360-point k-mesh for the density of states, spin-polarised): 21 s on 16 vCPUs (AMD EPYC).", "Our DFT code, r²SCAN+SOC single point with density of states (10 atoms, 45 k-points, 360-point k-mesh for the density of states): 68 s on 16 vCPUs (AMD EPYC).", "Together these used 64 vCPU-minutes."]}}